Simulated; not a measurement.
{"formula": "Pr2Ta2O7Cl2", "space_group": "C2/m", "property": "dielectric response", "method": {"name": "r²SCAN perturbation theory, at 0 K", "program": "our DFT code", "known_error": "In our tests against measurements, in r²SCAN, electronic permittivities under 5, in transition metals' compounds, were typically 10% off (4 crystals), and static ones from 20 to 40 were 16% off (20, mostly measured at room temperature); in oxides with 4f in the core, three electronic ones were within 7% and four static ones under 30 were 1 to 22% off."}, "notes": ["The indices and the reflectance, at normal incidence, hold well below the gap and above the vibrations, and the polarisability is by Clausius and Mossotti's relation. A single permittivity is a mean over directions, and the single index and the reflectance follow from the mean electronic permittivity. The principal indices are listed lowest first, and the birefringence is their spread.", "Tensors have x along a and y in the plane of a and b, and a Born tensor is that of the atom at its site's listed position, with a row for each direction of the field. An element's sites are numbered in the structure's order.", "The listed frequencies are harmonic, at Γ and transverse, with each degenerate set given once. Stability away from Γ wasn't calculated.", "The values leave out spin–orbit coupling.", "The remaining notes are on the crystal's structure and ground state.", "Pr is calculated as trivalent, with its 4f electrons held in the core, so their moment and levels are left out. Its PAW file is pslibrary's, regenerated with an added f projector that was set by agreement with VASP.", "Pr's filled 4f level can really lie above the anions' bands, and narrow the gap greatly.", "The gap in r²SCAN is usually too narrow, unless a real 4f level lies inside it.", "The ground state's values with spin–orbit coupling are our DFT code's without it, plus the changes that VASP finds in r²SCAN, since our DFT code can't add it with our PAW files that hold 4f electrons in the core."], "values": {"static_permittivity": 25.0, "electronic_permittivity": 4.53, "ionic_permittivity": 20.5, "refractive_index": 2.13, "principal_refractive_indices": [2.089, 2.126, 2.166], "birefringence": 0.077, "reflectance_below_the_gap": 0.13, "electronic_polarisability_Å3_per_formula_unit": 25.0, "static_permittivity_tensor": [[15.5, 0, -3.2], [0, 43.4, 0], [-3.2, 0, 16.3]], "electronic_permittivity_tensor": [[4.39, 0, -0.06], [0, 4.69, 0], [-0.06, 0, 4.49]], "born_charges_e": [{"site": "Pr", "mean": 4.04, "tensor": [[4.13, 0, 0.12], [0, 4.02, 0], [0.11, 0, 3.97]]}, {"site": "Ta", "mean": 7.01, "tensor": [[6.33, 0, -0.6], [0, 8.03, 0], [-0.46, 0, 6.68]]}, {"site": "O1", "mean": -2.99, "tensor": [[-1.18, 0, 0.99], [0, -1.23, 0], [0.9, 0, -6.58]]}, {"site": "O2", "mean": -2.62, "tensor": [[-3.72, 0, 0.68], [0, -2.02, 0], [0.63, 0, -2.11]]}, {"site": "O3", "mean": -2.66, "tensor": [[-3.8, 0, -0.43], [0, -2.24, 0], [-0.43, 0, -1.96]]}, {"site": "O4", "mean": -3.05, "tensor": [[-1.46, 0, -0.17], [0, -5.99, 0], [-0.26, 0, -1.69]]}, {"site": "Cl", "mean": -1.23, "tensor": [[-0.89, 0, -0.1], [0, -1.19, 0], [-0.04, 0, -1.6]]}], "infrared_active_frequencies_cm-1": [95, 100, 165, 171, 186, 213, 217, 225, 255, 295, 326, 349, 380, 411, 500, 563, 632, 852], "permittivity_that_each_adds": [4.69, 0.26, 0.02, 0.94, 1.83, 2.1, 6.11, 0.51, 0.26, 0.64, 0.13, 0.03, 0.45, 0.75, 0.9, 0.48, 0.3, 0.11], "other_optical_frequencies_cm-1": [61, 118, 120, 129, 184, 195, 209, 225, 234, 297, 303, 323, 356, 374, 460, 541, 626, 693], "highest_polar_longitudinal_frequency_cm-1": 902}, "structure": {"cell": {"a": 15.475, "b": 3.936, "c": 6.938, "beta": 113.48}, "sites": [["Pr", "4i", 0.3093, 0, 0.3353], ["Ta", "4i", 0.0342, 0, 0.2967], ["O", "2a", 0, 0, 0], ["O", "4i", 0.0802, 0, 0.6518], ["O", "4i", 0.1729, 0, 0.4278], ["O", "4i", 0.4565, 0, 0.6665], ["Cl", "4i", 0.3224, 0, 0.9326]], "relaxed_in": "r²SCAN", "starting_structure": "a calculated one from the Materials Project"}, "ground_state": {"method": "r²SCAN", "program": "our DFT code", "energy_above_hull_meV_per_atom": 0, "magnetic_order_without_4f_moments": "none"}, "notes_on_the_results": {"notes": ["Of the 20.5 that the ions add to the mean permittivity, 6.11 comes from the vibration at 217 cm⁻¹ (kinetic energy 84% O), 4.69 from that at 95 cm⁻¹ (54% Ta, 31% Pr and 12% Cl) and 2.10 from that at 213 cm⁻¹ (36% Cl, 35% Pr and 27% O). The polar vibrations' mean frequency, weighted by what each adds and taken over inverse squares, is 156 cm⁻¹.", "The lowest optical vibration's kinetic energy is 94% Ta, and the highest one's 99% O.", "The structure's symmetry forbids piezoelectricity."]}, "run_times": {"this_property": ["Our DFT code, r²SCAN DFPT Γ-point phonons, permittivity and Born charges with their ground state (13 atoms, 48 k-points, 96-point k-mesh for the field's response in a reduced basis, 720-point k-mesh for the sum of the electric susceptibility): 5.9 min on 16 vCPUs (AMD EPYC)."]}}